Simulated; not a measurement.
{"formula": "Zn2SiO5", "space_group": "Imm2", "property": "a calculation that gave no result", "of": {"calculation": "a switching path"}, "method": {"name": "a switching path, for the crystal as relaxed in r²SCAN", "program": "The DFT code for the ground state"}, "notes": ["The remaining notes are on the crystal's structure and ground state.", "The gap in r²SCAN is typically 20 to 30% too narrow, by our tests."], "structure": {"cell": {"a": 7.686, "b": 11.125, "c": 5.078}, "sites": [["Zn", "8e", 0.2222, 0.1541, 0], ["Si", "4d", 0, 0.1376, 0.488], ["O", "2a", 0, 0, 0.3782], ["O", "2b", 0, 0.5, 0.629], ["O", "4c", 0.3471, 0, 0.9613], ["O", "4d", 0, 0.1431, 0.8072], ["O", "8e", 0.1733, 0.1996, 0.3665]], "relaxed_in": "r²SCAN", "starting_structure": "a calculated one from the Alexandria database"}, "ground_state": {"method": "r²SCAN", "program": "dft", "energy_above_hull_meV_per_atom": 115, "magnetic_order": "none"}, "notes_on_the_results": {"notes": ["The polarisation would be the change from a reference, a non-polar structure halfway to the reversed crystal, and each near one that DFT was given couldn't be relaxed, or changed too far as it relaxed. The search went on to far references, which take a large shear, or a shift of over 1.2 Å for some atom or 0.56 Å as a root mean square. A far one, in space group C2/m, lies 364 meV per atom above the crystal. It gives no polarisation, since it has no gap, or one under 0.15 eV, in r²SCAN (whose gaps are usually too narrow). Of five far references that were found, DFT was given only the one that a learned potential, PET-OMat, chose after relaxing each itself. No value here is the potential's."]}, "run_times": {"this_calculation": ["r²SCAN relaxation (16 atoms, 45 k-points, 14 steps): 23 s on 4 vCPUs (AMD EPYC).", "r²SCAN relaxation, 3 runs (16 atoms): from 14 s (45 k-points, 16 steps) to 29 s (192 k-points, 9 steps) on 16 vCPUs (AMD EPYC), summing to 62 s.", "r²SCAN single point, 2 runs (16 atoms): 11 s (576 k-points) and 15 s (490 k-points) on 16 vCPUs (AMD EPYC).", "The learned potential PET-OMat, screening of polarisation-switching paths (16 atoms, 5 paths): 27 s on 4 vCPUs (Intel Xeon).", "Together these used 27 vCPU-minutes."]}}